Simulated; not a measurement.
{"formula": "KPbCuBr5", "space_group": "C2/c", "property": "altermagnetism and spin splitting", "method": {"name": "r²SCAN+U+rVV10 (U = 3 eV on Cu)", "program": "dft", "known_error": "Its classing of a given order agreed with a second analysis for all 137 antiferromagnets in our tests, so it is as sure as the calculated order and structure."}, "notes": ["The values leave out spin–orbit coupling.", "The remaining notes are on the crystal's structure and ground state.", "In our tests on five chlorides and bromides, the gap in r²SCAN with a U was up to 1.5 eV too narrow.", "r²SCAN+U+rVV10 can choose the wrong magnetic order, or give one to a crystal that really has none.", "Where Cu is beyond divalent, the gap and the moments can be false: r²SCAN with a U gave both to LaCuO₃, whose films are paramagnetic metals (Wang et al., arXiv:2504.07369, 2025)."], "values": {"is_altermagnet": false, "largest_spin_moment_within_a_sphere_μB": 0.46}, "structure": {"cell": {"a": 8.818, "b": 13.031, "c": 10.365, "beta": 113.69}, "sites": [["K", "4e", 0, 0.3468, 0.25], ["Pb", "4a", 0, 0, 0], ["Cu", "4e", 0, 0.6758, 0.25], ["Br", "4e", 0, 0.1018, 0.25], ["Br", "8f", 0.1011, 0.2142, 0.6171], ["Br", "8f", 0.1478, 0.4413, 0.9369]], "relaxed_in": "r²SCAN+U+rVV10 (U = 3 eV on Cu)", "starting_structure": "a calculated one from the Alexandria database"}, "ground_state": {"method": "r²SCAN+U+rVV10", "program": "dft", "energy_above_hull_meV_per_atom": 86, "magnetic_order": "antiferromagnetic"}, "notes_on_the_results": {"notes": ["In the calculated order, spins are opposed in all of the Cu–Cu pairs at 5.63 Å and in all at 6.92 Å. The real crystal's pattern can be another.", "It isn't an altermagnet, since an inversion takes one spin's atoms to the other's, which makes the two spins' bands the same at every k-point. None of the orders that were searched is one."]}}